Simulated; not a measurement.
{"step": "cyclo[CCHCHCH(O)CHCH]* → cyclo[CCCHCH(O)CHCH]* + H*", "face": "Mo(110)", "about": "Part of a network of reactions for the thermal atomic layer deposition of Mo on itself. The slab was cut from the crystal at rev-vdW-DF2's lattice (a = 3.149 Å), and is 6.7 Å thick, with its lowest 50% of atoms held. In rev-vdW-DF2's tests of this slab with Cl, CO and an adatom, a finer k-mesh than the energies' moved an energy of adsorption by up to 0.03 eV (1.5%), a wider cell (where the site was the same) by 0.02 eV (0.8%), and more held layers by 0.02 eV (0.9%), where the percentages are of those energies' mean size. ", "method": "Plane-wave PAW DFT in our DFT code. rev-vdW-DF2 made the structures and vibrations, from starts that learned potentials proposed, and r²SCAN+rVV10, optB88-vdW and RPBE are single points on those structures. optB88-vdW is close kin to rev-vdW-DF2, so their agreement shows little, and RPBE has no dispersion, so it binds large fragments too weakly. A star marks what is adsorbed. Each fragment is alone in its cell on a clean face, where a film that grows is crowded and rough. Energies are electronic, with no zero-point energy unless they say so. The slab is Mo64, with its lowest 32 atoms held, in a cell of 1.12 nm² by 22.5 Å, with a dipole correction. Its k-mesh is 2×2 shifted for structures and 3×3 for energies, which are extrapolated from a Gaussian smearing of 0.2 eV. Each energy had a search for lower electronic states. rev-vdW-DF2's also tested for a magnet, and the other methods have spin only where it found one. Wavenumbers are with the slab held still, so by the reduced mass the stretch of a bond to one of its atoms is too low, by up to about half where that atom is much the lighter. Reactants and products are each at their lowest found, and apart, from runs that aren't among those timed here. Atoms count as bonded within 1.22 times the sum of their covalent radii plus 0.1 Å, and hollows of different stacking aren't told apart.", "search": "The learned potential PET-MAD began 18 scans and 40 guesses with the bonds half made, and refined the lowest, which it also tried at 24 other places. Another learned potential climbed from 32 copies of the lowest tops. DFT tried 2 of the lowest paths, and a lower one may exist. Moves between sites and conformers are taken to be faster than the step. One calculator jumped between all these structures, which is the likely cause of any warning on its trajectory's energy.", "known_errors": ["Against 15 barriers of small molecules on Ru, Rh, Ir and NiAl, derived from measurements (three are those of functionals that match molecular beams, one of them RPBE), the mean absolute error was 0.41 eV (46% of the mean size) in rev-vdW-DF2, 0.50 (55%) in r²SCAN+rVV10, 0.35 (39%) in optB88-vdW and 0.16 (18%) in RPBE. On average rev-vdW-DF2 put the 7 from the gas 0.56 eV (77%) too low, the 5 splittings on the surface 0.29 eV (31%) too low and the 3 recombinations 0.28 eV (22%) too high. In rev-vdW-DF2, 29 differences between them of over 0.2 eV (0.87 on average) were 58% off, and 86% had the right sign. So rev-vdW-DF2 missed our pass mark (0.2 eV and 25%, with differences under 50% off and 85% right in sign). RPBE met it. Trends between faces are barely tested. No measured case had a halogen, a precursor or a large ligand, or was on Mo or a silicide.", "A random 162 steps were searched again on PET-MAD alone, about three times as hard and from another seed. In rev-vdW-DF2 its top was over 0.1 eV lower (about 14% of a typical barrier) in 24, and that much higher in 11. Only 10 of the lower ones were converged saddles that lead to the products, and those were at most 0.5 eV lower.", "As a test of the program alone, VASP made r²SCAN+rVV10 single points on the same structures for 1099 steps of smaller fragments without spin. Its barriers differed from our DFT code's by a mean 0.004 eV (0.6% of their mean size), and by at most 0.03."], "outcome": "The top is a saddle that was converged on DFT's forces, with a negative curvature along its mode. DFT relaxations from its two sides gave the structures before and after it. Those could stop at 0.05 eV/Å, so either may be a shelf and no true minimum.", "top_above_the_reactants_eV": {"rev-vdW-DF2": 0.37, "r²SCAN+rVV10": 0.39, "optB88-vdW": 0.42, "RPBE": 0.4, "range": "0.05 eV, 13% of their mean size (0.05 eV without RPBE)"}, "reaction_energy_eV": {"rev-vdW-DF2": -0.58, "r²SCAN+rVV10": -0.67, "optB88-vdW": -0.56, "RPBE": -0.58, "range": "0.11 eV, 18% of their mean size (0.11 eV without RPBE)", "signs": "agree"}, "rates": {"about": "By transition-state theory, at kT/h over the highest in free energy of the top and the two sides, with no tunnelling, diffusion or count of equivalent paths. Where two fragments meet, a constant is per site, and is to be multiplied by both coverages. The adsorbate's atoms vibrate harmonically on a rigid slab, with imaginary modes and those under 50 cm⁻¹ raised to that, which understates the entropy of what is loosely bound.", "°C": [200, 300, 400], "forward": {"rev-vdW-DF2_zero_point_change_to_the_top_eV": -0.12, "rev-vdW-DF2_prefactor_over_the_top_at_300_°C_per_s": "5.7e+12", "log10_rate_constant_per_s": {"rev-vdW-DF2": [10.0, 10.5, 10.9], "r²SCAN+rVV10": [9.9, 10.4, 10.8], "optB88-vdW": [9.5, 10.1, 10.6], "RPBE": [9.6, 10.2, 10.7], "range": [0.5, 0.4, 0.3], "range_without_RPBE": [0.5, 0.4, 0.3]}}, "backward": {"rev-vdW-DF2_zero_point_change_to_the_top_eV": -0.02, "rev-vdW-DF2_prefactor_over_the_top_at_300_°C_per_s": "9.8e+12", "log10_rate_constant_per_s": {"rev-vdW-DF2": [3.0, 4.8, 6.0], "r²SCAN+rVV10": [2.0, 3.9, 5.3], "optB88-vdW": [2.8, 4.6, 5.9], "RPBE": [2.7, 4.5, 5.8], "range": [1.0, 0.9, 0.7], "range_without_RPBE": [1.0, 0.9, 0.7]}}}, "in_rev-vdW-DF2": {"apart": {"cyclo[CCHCHCH(O)CHCH]*": "O to 2 Mo; C to 2 Mo (×2); C to 1 Mo (×2); C to 3 Mo", "H*": "H to 3 Mo", "cyclo[CCCHCH(O)CHCH]*": "O to 2 Mo; C to 1 Mo (×3); C to 3 Mo (×2)"}, "along_the_path": {"before": {"eV_against_the_top_on_the_structures_mesh": -0.37, "parting_C9–H10_Å": 1.12, "bonded": "O to 2 Mo; C to 2 Mo (×2); C to 1 Mo (×2); C to 3 Mo"}, "top": {"eV_against_the_top_on_the_structures_mesh": 0.0, "parting_C9–H10_Å": 1.5, "bonded": "O to 2 Mo; C to 1 Mo (×3); C to 3 Mo (×2); H to 1 Mo"}, "after": {"eV_against_the_top_on_the_structures_mesh": -0.92, "parting_C9–H10_Å": 3.03, "bonded": "O to 2 Mo; C to 1 Mo (×3); C to 3 Mo (×2); H to 3 Mo"}}, "at_the_top": {"bonds_to_the_slab_Å": {"O1–Mo(s)": [2.09, 2.15], "C4–Mo(s)": [2.36], "C6–Mo(s)": [2.24], "C8–Mo(s)": [2.21, 2.28, 2.49], "C9–Mo(s)": [2.11, 2.26, 2.68], "H10–Mo(s)": [1.83], "C11–Mo(s)": [2.24]}, "own_bonds_Å": {"O1–C2": 1.5, "C2–C4": 1.52, "C4–C6": 1.46, "C6–C8": 1.45, "C8–C9": 1.47, "C2–C11": 1.5, "C9–C11": 1.45}, "bader_charge_e": -2.12, "bader_charges_e": {"O1": -1.04, "C2": 0.41, "C4": -0.24, "C6": -0.14, "C8": -0.49, "C9": -0.43, "C11": -0.19}, "work_function_eV": {"clean": 4.84, "with_it": 4.39}, "d_band_centre_of_the_bonded_atoms_when_clean_eV": -0.21, "largest_move_of_a_slab_atom_Å": 0.17, "wavenumbers_cm-1": "993i 132 181 218 291 357 372 418 453 484 490 527 599 624 679 684 768 787 824 831 858 926 979 1081 1113 1197 1217 1229 1286 1310 1321 1595 2912 3003 3041 3047", "structure_Å": "O1 0.00 0.00 1.72; C2 -1.27 0.02 2.53; H3 -0.91 -0.07 3.58; C4 -1.93 1.36 2.27; H5 -1.37 2.20 2.69; C6 -3.38 1.54 2.27; H7 -3.82 2.45 2.67; C8 -4.17 0.49 1.64; C9 -3.44 -0.78 1.57; H10 -4.17 -2.09 1.63; C11 -2.16 -1.12 2.14; H12 -2.08 -2.05 2.72; Mo(s) 0.70 -1.27 0.13; Mo(s) -0.22 1.32 0.12; Mo(s) -2.86 1.38 0.10; Mo(s) -4.84 -1.35 0.10; Mo(s) -5.66 1.24 0.08; Mo(s) -2.02 -1.39 -0.08"}}, "run_times": ["a search for a fragment's poses with the learned potential PET-MAD (76 atoms): 346 s on 16 vCPUs (AMD EPYC).", "a search for a step's saddles with the learned potential PET-MAD (76 atoms): 572 s on 16 vCPUs (AMD EPYC).", "rev-vdW-DF2 search for a saddle and its ends in our DFT code, with the learned potential PET-MAD choosing the steps (76 atoms): 438 s on 16 vCPUs (AMD EPYC).", "rev-vdW-DF2 relaxation of a slab in our DFT code (64 atoms): 29 s on 16 vCPUs (AMD EPYC).", "rev-vdW-DF2 single point on a slab in our DFT code, with a search for lower electronic states, 3 runs (64 to 76 atoms): 19 to 263 s each on 16 vCPUs (AMD EPYC).", "r²SCAN+rVV10 single point on a slab in our DFT code, with a search for lower electronic states, 2 runs (64 to 76 atoms): 123 to 150 s each on 16 vCPUs (AMD EPYC).", "optB88-vdW single point on a slab in our DFT code, with a search for lower electronic states, 2 runs (64 to 76 atoms): 37 to 57 s each on 16 vCPUs (AMD EPYC).", "RPBE single point on a slab in our DFT code, with a search for lower electronic states, 2 runs (64 to 76 atoms): 32 to 46 s each on 16 vCPUs (AMD EPYC).", "searches for saddles and their ends with a learned potential, and not DFT (76 atoms): 20 s on one shared H100.", "rev-vdW-DF2 force constants of an adsorbate by finite differences in our DFT code, 2 runs (76 atoms): 584 to 720 s each on 16 vCPUs (AMD EPYC)."]}